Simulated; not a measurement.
{"material": "amorphous Hf₇₂La₁₇Ti₁₁ oxide", "family": "amorphous high-κ oxides", "design": {"base": "Hf", "second": "Ti", "second_percent": 11, "third": "La", "third_percent": 17, "fourth": null, "fourth_percent": 0, "nitrogen": 0}, "nominal_atomic_percent": {"Hf": 24.7, "La": 5.83, "O": 65.69, "Ti": 3.77}, "method": "One cell of this glass, which learned potentials quenched from the melt and DFT then relaxed. One cell's values scatter about the glass's. Springs kept the hot anions from pairing. So fast a quench leaves more disorder than a real glass has, and the composition may really crystallise or unmix. VASP then calculated the cells in r²SCAN+rVV10 at one k-point, without spin. A cell counts as relaxed if no force is over 0.15 eV/Å. A learned potential proposes how the ions follow a strain or a field, and directions in which it slides are pinned. That can leave one cell's modulus a fifth too high. The moduli are Voigt's averages, an upper bound. Neighbours are counted within 1.32 times the cation's usual distance to its three nearest anions, and their means are over the cations. The mean bond length averages each kind of bond's median. The formation energy is from the elements' crystals and molecules, whose runs had their own cutoff and k-meshes, with no correction. The electrons' responses are plain r²SCAN's. The spectrum is of independent electrons on a finer mesh, with the empty bands raised by HSE06's shift. Tauc's line is fitted where α is 30,000 to 200,000 per cm, and no gap is given where it ends well below the cells' lowest transitions. The index is at 633 nm, from ε∞ in a finite field, with that spectrum's dispersion.", "check_against_measurements": {"summary": "Against measurements on dense films and bulk glasses of oxides and oxynitrides, this method's mean error, and its root-mean-square error in a change, were: density 1% low and 5% (45 cases); Young's modulus 18% low and 21% (29 cases); index 1% high and 3% (34 cases); dielectric constant κ 3% low and 37% (76 cases); Tauc gap 13% low and 23% (31 cases, and 1 with no value). Over amorphous materials of all sorts, they were 1% high and 2% for 50 bond lengths, and 1% high and 13% for 53 coordination numbers. No formation energy or thermal conductivity was compared.", "properties": {"density": {"bar": "met", "least_change_taken_as_resolved": "12%"}, "Young's modulus": {"bar": "missed, with an error in a change of 21% (23% among films), against a bar of 11% and 64% for predicting no change", "least_change_taken_as_resolved": "26%"}, "refractive index": {"bar": "missed, with an error in a change of 4.1% among films, against a bar of 3.5% and 19% for predicting no change", "least_change_taken_as_resolved": "7%"}, "dielectric constant κ": {"bar": "missed, with an error in a change of 37% (45% among films), against a bar of 15% and 90% for predicting no change", "least_change_taken_as_resolved": "57%"}, "Tauc gap": {"bar": "missed, with an error in a change of 23%, against a bar of 9% and 39% for predicting no change", "least_change_taken_as_resolved": "26%"}, "mean bond length": {"bar": "missed, with an error in a change of 2.7% among films, against a bar of 2% and 22% for predicting no change", "least_change_taken_as_resolved": "4%"}, "mean coordination number": {"bar": "missed, with an error in a change of 13% (15% among films), against a bar of 10% and 69% for predicting no change", "least_change_taken_as_resolved": "17%"}}}, "atoms_in_the_cell": {"Hf": 25, "La": 6, "O": 67, "Ti": 4}, "density_g_per_cm3": 8.193, "youngs_modulus_gpa": 108.335, "mean_coordination": 6.343, "mean_bond_length_angstrom": 2.186, "formation_energy_ev_per_atom": -3.695, "static_dielectric_constant": 24.261, "refractive_index": 2.096, "tauc_gap_ev": 4.392, "bulk_modulus_gpa": 110.794, "shear_modulus_gpa": 40.513, "electronic_dielectric_constant": 4.254, "hse06_gap_between_levels_at_gamma_ev": 4.418, "failures": [], "structure_from_the_learned_potential": {"cubic_cell_side_angstrom": 11.012, "positions_angstrom": {"Hf": [[1.221, 5.468, 9.32], [9.126, 1.248, 9.364], [8.982, 4.949, 7.201], [10.207, 1.463, 5.954], [8.301, 0.642, 3.219], [2.409, 10.05, 6.335], [4.181, 3.561, 0.024], [4.634, 3.871, 4.275], [1.155, 4.583, 5.75], [0.719, 7.02, 1.415], [4.152, 1.379, 2.211], [4.173, 7.187, 10.346], [3.66, 10.726, 10.689], [8.984, 8.213, 2.411], [5.452, 4.837, 7.884], [1.386, 8.8, 9.432], [5.983, 9.639, 1.527], [9.378, 4.634, 10.857], [7.476, 2.573, 1.05], [5.399, 10.606, 4.612], [8.81, 8.372, 9.978], [6.572, 7.015, 4.745], [2.388, 1.592, 4.837], [10.629, 10.832, 0.633], [6.741, 6.456, 0.806]], "La": [[3.203, 7.644, 3.71], [9.057, 4.309, 3.679], [1.223, 3.63, 1.943], [10.379, 8.162, 6.634], [1.604, 2.051, 8.766], [5.228, 1.482, 7.727]], "O": [[7.447, 2.581, 3.042], [2.03, 7.102, 10.639], [0.3, 4.271, 3.953], [7.605, 0.89, 8.005], [8.393, 2.908, 10.202], [7.566, 9.275, 8.508], [9.715, 1.742, 4.071], [5.527, 6.644, 6.751], [1.695, 4.277, 7.769], [1.338, 8.696, 2.57], [0.824, 0.132, 5.096], [7.374, 0.328, 5.07], [4.097, 3.536, 2.271], [10.332, 10.653, 2.631], [8.542, 0.849, 1.125], [3.699, 8.55, 6.577], [5.644, 10.445, 10.786], [4.8, 3.388, 9.135], [8.504, 6.443, 10.719], [5.026, 7.807, 1.12], [4.541, 1.74, 4.339], [7.717, 9.692, 2.875], [10.6, 7.936, 9.217], [1.442, 10.215, 10.871], [4.986, 5.428, 0.197], [2.169, 1.568, 2.857], [5.607, 2.197, 0.66], [2.646, 6.083, 5.617], [10.661, 5.844, 6.309], [1.09, 9.935, 7.841], [0.926, 2.514, 5.996], [10.203, 8.614, 0.771], [1.647, 7.168, 7.982], [2.276, 4.054, 10.419], [10.268, 4.759, 8.938], [5.973, 0.361, 2.724], [9.441, 10.531, 6.478], [0.221, 5.42, 0.186], [9.276, 3.306, 6.17], [10.448, 1.609, 8.018], [2.988, 0.977, 6.69], [10.112, 6.491, 2.446], [1.335, 8.637, 5.254], [7.548, 8.466, 0.672], [7.311, 4.583, 8.23], [5.617, 10.526, 6.61], [7.943, 5.725, 5.455], [9.429, 10.37, 10.059], [3.487, 8.954, 9.584], [9.863, 3.571, 1.502], [5.198, 3.698, 6.293], [9.947, 8.637, 4.224], [10.898, 1.509, 10.621], [3.152, 1.7, 0.416], [2.781, 3.657, 4.725], [5.094, 5.822, 4.069], [8.524, 6.984, 8.017], [3.918, 10.376, 1.696], [5.42, 8.692, 3.945], [3.555, 0.785, 9.061], [7.51, 4.617, 1.091], [6.064, 7.202, 9.492], [3.353, 10.493, 4.535], [7.405, 6.871, 2.797], [2.1, 6.035, 2.374], [7.356, 8.493, 6.063], [3.795, 5.974, 8.68]], "Ti": [[7.634, 10.442, 6.777], [0.411, 9.644, 3.851], [6.893, 7.699, 7.795], [3.259, 6.914, 7.083]]}}, "structure_relaxed_by_dft": {"cubic_cell_side_angstrom": 10.995, "positions_angstrom": {"Hf": [[1.204, 5.476, 9.303], [9.125, 1.233, 9.356], [8.965, 4.945, 7.198], [10.204, 1.462, 5.952], [8.281, 0.64, 3.223], [2.396, 10.056, 6.326], [4.168, 3.552, 0.021], [4.654, 3.852, 4.251], [1.168, 4.583, 5.744], [0.711, 7.015, 1.402], [4.15, 1.369, 2.186], [4.157, 7.168, 10.35], [3.657, 10.693, 10.661], [8.962, 8.175, 2.409], [5.437, 4.841, 7.871], [1.381, 8.785, 9.414], [5.982, 9.615, 1.533], [9.355, 4.622, 10.833], [7.469, 2.566, 1.042], [5.382, 10.6, 4.606], [8.796, 8.355, 9.966], [6.564, 7.013, 4.739], [2.38, 1.606, 4.814], [10.615, 10.814, 0.649], [6.728, 6.438, 0.787]], "La": [[3.206, 7.641, 3.688], [9.045, 4.299, 3.689], [1.212, 3.626, 1.921], [10.356, 8.151, 6.616], [1.62, 2.057, 8.784], [5.227, 1.501, 7.687]], "O": [[7.408, 2.58, 3.037], [2.027, 7.092, 10.63], [0.304, 4.26, 3.95], [7.604, 0.885, 7.992], [8.377, 2.892, 10.176], [7.563, 9.27, 8.498], [9.684, 1.754, 4.076], [5.514, 6.651, 6.755], [1.695, 4.282, 7.758], [1.33, 8.691, 2.56], [0.826, 0.14, 5.097], [7.34, 0.338, 5.061], [4.09, 3.523, 2.256], [10.317, 10.656, 2.646], [8.525, 0.833, 1.119], [3.687, 8.554, 6.551], [5.643, 10.411, 10.768], [4.779, 3.385, 9.112], [8.502, 6.438, 10.713], [5.013, 7.789, 1.133], [4.537, 1.725, 4.317], [7.716, 9.67, 2.888], [10.598, 7.881, 9.236], [1.447, 10.204, 10.849], [4.974, 5.416, 0.196], [2.165, 1.564, 2.834], [5.594, 2.186, 0.651], [2.636, 6.098, 5.608], [10.644, 5.838, 6.305], [1.071, 9.912, 7.822], [0.926, 2.525, 5.978], [10.195, 8.609, 0.786], [1.647, 7.161, 7.976], [2.263, 4.053, 10.408], [10.246, 4.74, 8.922], [5.971, 0.355, 2.715], [9.421, 10.515, 6.44], [0.209, 5.414, 0.185], [9.254, 3.292, 6.188], [10.452, 1.585, 8.01], [2.995, 0.993, 6.665], [10.095, 6.465, 2.439], [1.322, 8.634, 5.248], [7.544, 8.45, 0.682], [7.295, 4.598, 8.245], [5.612, 10.5, 6.604], [7.934, 5.729, 5.462], [9.434, 10.342, 10.046], [3.481, 8.924, 9.563], [9.827, 3.546, 1.495], [5.205, 3.697, 6.278], [9.932, 8.609, 4.204], [10.884, 1.51, 10.618], [3.144, 1.689, 0.387], [2.798, 3.663, 4.723], [5.083, 5.811, 4.085], [8.513, 6.981, 8.019], [3.915, 10.349, 1.688], [5.418, 8.684, 3.933], [3.568, 0.761, 9.026], [7.493, 4.604, 1.067], [6.073, 7.19, 9.506], [3.336, 10.478, 4.518], [7.384, 6.845, 2.8], [2.1, 6.033, 2.359], [7.359, 8.482, 6.059], [3.793, 5.973, 8.676]], "Ti": [[7.615, 10.424, 6.766], [0.409, 9.631, 3.848], [6.884, 7.696, 7.795], [3.26, 6.922, 7.073]]}}, "run_times": ["melt and quench on the learned potential PET-MAD-S 1.6 (with VASP's single points, to correct its pressure), 6 runs (99 to 102 atoms): 8,502 to 9,696 s each on 4 vCPUs (AMD EPYC, Intel Xeon).", "r²SCAN+rVV10 relaxation in VASP, 6 runs (99 to 102 atoms): 518 to 4,001 s each on 16 vCPUs (AMD EPYC, Intel Xeon).", "r²SCAN response to a field in VASP, 4 runs (99 to 102 atoms): 2,519 to 3,732 s each on 16 vCPUs (AMD EPYC).", "r²SCAN+rVV10 force constants in VASP, 4 runs (99 to 102 atoms): 1,084 to 4,147 s each on 16 vCPUs (AMD EPYC).", "r²SCAN+rVV10 elastic constants in VASP, 6 runs (99 to 102 atoms): 1,278 to 4,815 s each on 16 vCPUs (AMD EPYC, Intel Xeon).", "HSE06 levels in VASP, 4 runs (99 to 102 atoms): 398 to 451 s each on 16 vCPUs (AMD EPYC, Intel Xeon).", "r²SCAN optical spectrum in VASP, 4 runs (99 to 102 atoms): 704 to 1,319 s each on 16 vCPUs (AMD EPYC, Intel Xeon)."]}